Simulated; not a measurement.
{"material": "YGa₆ on GaN(000-1)", "family": "contacts to nitride semiconductors", "design": {"semiconductor": "GaN", "face": "(000-1)", "contact": "YGa6"}, "name": "YGa₆ on GaN(000-1)", "semiconductor": "GaN", "semiconductor_face": "(000-1)", "contact": "YGa6", "contact_structure": "relaxed from COD 1523759", "contact_space_group": "P4/nbm", "spin": "none, so any magnetic order is left out", "terminating_element": null, "segregated_element": null, "method": "Periodic cells of alternating semiconductor and contact, each with two interfaces and its own orientation of the contact, which takes the strain. The learned potential PET-MAD chose each cell's endings and arrangement. Our DFT code then relaxed all but the semiconductor's middle in r²SCAN (PAW, 480 eV). A barrier joins r²SCAN's Fermi level to the bulk's HSE06 band edges through the electrostatic potential in that middle, with spin–orbit coupling in the valence edge. It is the named face's, and the interface energy is the mean of that face's and the opposite one's. The interface energy is against the bulk semiconductor and the strained contact, whose strain energy is the learned potential's, at the chemical potentials given, which are in the middle of any range that is left free, and against the pure element for any added atoms. That with no reservoir has each cell at the potentials that favour it least, of those that the two crystals allow. A relaxation has settled once its forces are under 0.12 eV/Å and the next step promises under 0.03 eV, or once they are under 0.35 eV/Å and two steps have gained under 0.03 eV.", "check_against_measurements": {"summary": "This method failed its comparison with measurements on such contacts. Against published electron barriers of 13 contacts on GaN and AlN, it was 1.16 eV off (root mean square), though studies of n-type and p-type layers differ by more than that among themselves. Within one study, the difference between two contacts was 1.00 eV off, which is worse than the 0.42 eV of predicting none. AlGaN₂, BN, most compounds and interface energies are unchecked. That comparison came before the search was made to favour stoichiometric faces, and a rerun of most of its cases was still worse than predicting none. The calculated gaps of GaN and AlN are 3.15 and 5.61 eV, against a measured 3.43 (Liu et al., MRS Proceedings) and 6.02 (Physical Review B 82, 075208, 2010). So these values are this method's, and aren't known to be a real contact's.", "properties": {}}, "notes": ["with one cell, the barrier is that of the arrangement found, and another search could give a different one", "on this polar face the barrier is rough, as the potential's slope in the semiconductor's middle is followed in a straight line to the face", "every interface is clean and at 0 K; the search lets the outer 3 to 4 Å of each crystal mix, which for a reactive metal can take up most or all of the contact, as that may be only 11 Å thick", "the search is short and can miss the lowest arrangement, and the barriers have no image lowering or band bending", "the k-mesh is shifted to leave out the zone's centre, so states at a band's very edge aren't sampled; a negative barrier means that the Fermi level lies in the band, and its size is rough", "VASP supplied the band edges' small steps from the k-mesh to the true extrema, and the spin–orbit shift", "in choosing the cells, any more or less N than a stoichiometric face has was priced at whichever end of the semiconductor's range of chemical potentials favours it least", "the search could add or remove outer atoms, so the element that meets the contact needn't be the one that usually ends this face"], "caution": "Some of these results are doubtful; see the notes after them.", "electron_barrier_eV": 0.28, "hole_barrier_eV": 2.88, "hse06_band_gap_eV": 3.15, "interface_energy_J_per_m2": 0.63, "interface_energy_with_no_reservoir_J_per_m2": 1.38, "values_are": "means over the cells", "cells_without_a_result": 0, "barrier_standard_error_eV": 0.27, "barrier_standard_error_is": "from the 0.27 eV by which such a contact's cells usually scatter", "chemical_potentials_against_the_elements_eV": {"Ga": -0.2, "N": -1.1, "Y": -1.23}, "cells": [{"contact_face": "(101)", "contact_strains_percent": [-0.0, -6.9], "area_angstrom2": 52.8, "formula": "Ga84N54Y9", "electron_barrier_eV": 0.28, "hole_barrier_eV": 2.88, "interface_energy_J_per_m2": 0.63, "rough_electron_barrier_at_the_opposite_face_eV": 1.35, "k_mesh": [6, 4, 1], "largest_force_eV_per_angstrom": 0.092, "relaxation_settled": true, "thickest_mixed_layer_angstrom": 0.0, "contact_atoms": 40, "contact_atoms_over_3.6_angstrom_from_the_semiconductors": 30, "structure_from_the_learned_potential": {"lattice_angstrom": [[4.783, 2.761, 0.0], [-4.783, 8.284, 0.0], [-1.202, 2.184, 38.604]], "species": ["Ga", "Y", "Ga", "Ga", "Ga", "Ga", "Ga", "Ga", "Ga", "Ga", "Y", "Y", "Ga", "Ga", "N", "N", "N", "N", "Ga", "N", "Ga", "N", "Ga", "Ga", "Ga", "Ga", "N", "Ga", "N", "N", "N", "N", "N", "Ga", "Ga", "Ga", "Ga", "Ga", "Ga", "Ga", "Ga", "N", "N", "N", "N", "N", "N", "Ga", "Ga", "Ga", "Ga", "Ga", "Ga", "N", "N", "N", "N", "N", "N", "Ga", "Ga", "Ga", "Ga", "Ga", "Ga", "N", "N", "N", "N", "N", "N", "Ga", "Ga", "Ga", "Ga", "Ga", "Ga", "N", "N", "N", "N", "N", "N", "Ga", "Ga", "Ga", "Ga", "Ga", "Ga", "N", "N", "N", "N", "N", "N", "Ga", "Ga", "Ga", "Ga", "Ga", "Ga", "N", "N", "N", "N", "N", "N", "Ga", "Ga", "Ga", "Ga", "Ga", "Ga", "N", "N", "N", "N", "N", "N", "Y", "Y", "Y", "Ga", "Ga", "Ga", "Ga", "Ga", "Ga", "Y", "Ga", "Ga", "Ga", "Ga", "Ga", "Ga", "Y", "Ga", "Ga", "Ga", "Ga", "Ga", "Ga", "Y", "Ga", "Ga", "Ga", "Ga"], "cartesian_positions_angstrom": [[0.602, 2.971, -15.743], [-2.034, 4.849, -15.879], [3.261, 4.747, -16.679], [-2.584, 7.637, -14.766], [-0.16, 6.892, -14.504], [-3.38, 5.59, -13.202], [2.731, 1.78, -14.523], [0.385, 2.359, -13.066], [-4.775, 8.103, -13.24], [-0.926, 4.641, -13.028], [2.135, 4.73, -13.658], [-1.566, 8.291, -11.273], [-0.0, 0.003, -10.668], [-0.02, 5.458, -10.713], [1.575, 6.408, -10.087], [3.167, 3.698, -10.104], [0.031, 9.222, -10.027], [-1.58, 6.399, -10.064], [1.601, 8.267, -10.672], [1.568, 0.957, -10.074], [1.552, 2.781, -10.697], [-0.001, 3.67, -9.97], [3.222, 5.557, -10.712], [-0.011, 9.195, -8.102], [-1.599, 6.45, -8.118], [-3.18, 9.197, -8.123], [1.593, 8.276, -7.474], [0.0, 3.678, -8.037], [1.6, 2.748, -7.458], [3.176, 5.517, -7.46], [-1.605, 8.278, -7.464], [-4.787, 8.288, -7.484], [-0.009, 5.528, -7.454], [1.586, 6.432, -8.093], [3.179, 3.683, -8.097], [1.595, 8.282, -5.508], [-1.596, 8.282, -5.51], [3.179, 5.518, -5.499], [-0.005, 5.525, -5.498], [0.001, 0.003, -5.516], [1.597, 2.753, -5.5], [-0.003, 9.206, -4.879], [-3.189, 9.198, -4.874], [1.59, 6.443, -4.873], [-1.6, 6.445, -4.872], [3.186, 3.678, -4.874], [-0.005, 3.678, -4.878], [0.0, 9.204, -2.917], [-3.188, 9.204, -2.917], [1.594, 6.443, -2.917], [-1.594, 6.443, -2.917], [3.188, 3.682, -2.917], [0.0, 3.682, -2.917], [1.594, 8.284, -2.277], [-1.594, 8.284, -2.277], [3.188, 5.522, -2.277], [0.0, 5.522, -2.277], [0.0, 0.0, -2.277], [1.594, 2.761, -2.277], [1.594, 8.284, -0.32], [-1.594, 8.284, -0.32], [3.188, 5.522, -0.32], [0.0, 5.522, -0.32], [0.0, 0.0, -0.32], [1.594, 2.761, -0.32], [0.0, 9.204, 0.32], [-3.188, 9.204, 0.32], [1.594, 6.443, 0.32], [-1.594, 6.443, 0.32], [3.188, 3.682, 0.32], [0.0, 3.682, 0.32], [0.0, 9.204, 2.277], [-3.188, 9.204, 2.277], [1.594, 6.443, 2.277], [-1.594, 6.443, 2.277], [3.188, 3.682, 2.277], [0.0, 3.682, 2.277], [1.594, 8.284, 2.917], [-1.594, 8.284, 2.917], [3.188, 5.522, 2.917], [0.0, 5.522, 2.917], [0.0, 0.0, 2.917], [1.594, 2.761, 2.917], [1.59, 8.282, 4.86], [-1.593, 8.288, 4.859], [3.192, 5.525, 4.858], [0.004, 5.523, 4.859], [-0.001, 0.006, 4.859], [1.596, 2.768, 4.866], [-0.001, 9.213, 5.512], [-3.19, 9.208, 5.506], [1.6, 6.438, 5.517], [-1.596, 6.439, 5.496], [3.19, 3.69, 5.522], [-0.004, 3.685, 5.521], [-1.602, 6.433, 7.424], [-3.19, 9.208, 7.44], [1.607, 6.431, 7.457], [-0.005, 3.69, 7.46], [3.202, 3.703, 7.464], [-0.012, 9.217, 7.452], [1.602, 2.774, 8.076], [1.58, 8.274, 8.081], [-1.601, 8.265, 8.064], [-0.001, 5.539, 8.102], [0.001, 0.017, 8.131], [-1.583, 2.767, 8.176], [1.589, 2.766, 9.981], [1.513, 8.264, 9.996], [-1.623, 8.18, 9.979], [-0.056, 5.572, 10.021], [0.074, 0.061, 10.074], [-1.506, 2.808, 10.136], [1.671, 0.958, 10.701], [-0.048, 9.206, 10.688], [-1.674, 6.381, 10.722], [0.073, 3.757, 10.754], [1.62, 6.445, 10.858], [3.154, 3.667, 10.891], [-1.515, 9.918, 12.22], [1.456, 4.682, 12.342], [-2.296, 5.47, 12.784], [-2.452, 8.113, 14.334], [-0.098, 7.113, 14.03], [-0.976, 3.122, 14.303], [0.305, 9.558, 14.578], [1.312, 2.073, 14.793], [3.668, 3.366, 14.915], [1.076, 4.965, 15.914], [-1.524, 6.678, 16.282], [-1.667, 4.22, 16.516], [0.752, 7.853, 16.552], [2.419, 2.583, 17.128], [0.063, 10.112, 17.246], [-2.307, 8.463, 17.783], [-0.342, 1.946, 18.046], [-0.595, 5.023, 18.745], [1.702, 3.996, 19.021], [1.899, 6.448, 18.802], [-3.942, 7.943, 19.717], [0.709, 8.244, 19.965], [-1.591, 6.885, 20.016], [2.857, 1.662, 20.611], [-0.035, 3.451, 20.93], [-0.055, 1.034, 21.597], [2.334, 4.535, 21.529], [-0.423, 7.641, 22.243]]}, "structure_relaxed_in_r2scan": {"lattice_angstrom": [[4.783, 2.761, 0.0], [-4.783, 8.284, 0.0], [-1.079, 2.152, 38.338]], "species": ["Ga", "Y", "Ga", "Ga", "Ga", "Ga", "Ga", "Ga", "Ga", "Ga", "Y", "Y", "Ga", "Ga", "N", "N", "N", "N", "Ga", "N", "Ga", "N", "Ga", "Ga", "Ga", "Ga", "N", "Ga", "N", "N", "N", "N", "N", "Ga", "Ga", "Ga", "Ga", "Ga", "Ga", "Ga", "Ga", "N", "N", "N", "N", "N", "N", "Ga", "Ga", "Ga", "Ga", "Ga", "Ga", "N", "N", "N", "N", "N", "N", "Ga", "Ga", "Ga", "Ga", "Ga", "Ga", "N", "N", "N", "N", "N", "N", "Ga", "Ga", "Ga", "Ga", "Ga", "Ga", "N", "N", "N", "N", "N", "N", "Ga", "Ga", "Ga", "Ga", "Ga", "Ga", "N", "N", "N", "N", "N", "N", "Ga", "Ga", "Ga", "Ga", "Ga", "Ga", "N", "N", "N", "N", "N", "N", "Ga", "Ga", "Ga", "Ga", "Ga", "Ga", "N", "N", "N", "N", "N", "N", "Y", "Y", "Y", "Ga", "Ga", "Ga", "Ga", "Ga", "Ga", "Y", "Ga", "Ga", "Ga", "Ga", "Ga", "Ga", "Y", "Ga", "Ga", "Ga", "Ga", "Ga", "Ga", "Y", "Ga", "Ga", "Ga", "Ga"], "cartesian_positions_angstrom": [[0.321, 3.071, -15.367], [-2.258, 4.997, -15.848], [3.176, 4.994, -16.737], [-2.69, 7.756, -14.657], [-0.272, 7.065, -14.47], [-3.441, 5.66, -13.185], [2.717, 1.93, -14.765], [0.325, 2.487, -12.885], [-4.857, 8.238, -13.261], [-0.913, 4.825, -13.13], [2.136, 4.908, -13.677], [-1.552, 8.288, -11.271], [-0.004, -0.007, -10.688], [0.002, 5.444, -10.734], [1.597, 6.404, -10.099], [3.173, 3.671, -10.061], [0.042, 9.216, -10.017], [-1.566, 6.398, -10.077], [1.603, 8.269, -10.699], [1.578, 0.938, -10.074], [1.559, 2.782, -10.693], [-0.004, 3.669, -9.964], [3.239, 5.517, -10.724], [-0.001, 9.193, -8.099], [-1.585, 6.443, -8.133], [-3.175, 9.189, -8.127], [1.606, 8.271, -7.474], [0.003, 3.674, -8.046], [1.604, 2.742, -7.45], [3.181, 5.509, -7.451], [-1.594, 8.271, -7.46], [-4.776, 8.28, -7.463], [0.004, 5.526, -7.454], [1.597, 6.429, -8.114], [3.19, 3.67, -8.091], [1.599, 8.278, -5.52], [-1.593, 8.277, -5.514], [3.184, 5.515, -5.501], [0.001, 5.525, -5.506], [0.005, -0.005, -5.513], [1.6, 2.75, -5.503], [0.004, 9.198, -4.871], [-3.185, 9.196, -4.863], [1.596, 6.442, -4.864], [-1.594, 6.439, -4.865], [3.193, 3.675, -4.864], [0.002, 3.678, -4.87], [0.0, 9.204, -2.917], [-3.188, 9.204, -2.917], [1.594, 6.443, -2.917], [-1.594, 6.443, -2.917], [3.188, 3.682, -2.917], [0.0, 3.682, -2.917], [1.594, 8.284, -2.277], [-1.594, 8.284, -2.277], [3.188, 5.522, -2.277], [0.0, 5.522, -2.277], [0.0, 0.0, -2.277], [1.594, 2.761, -2.277], [1.594, 8.284, -0.32], [-1.594, 8.284, -0.32], [3.188, 5.522, -0.32], [0.0, 5.522, -0.32], [0.0, 0.0, -0.32], [1.594, 2.761, -0.32], [0.0, 9.204, 0.32], [-3.188, 9.204, 0.32], [1.594, 6.443, 0.32], [-1.594, 6.443, 0.32], [3.188, 3.682, 0.32], [0.0, 3.682, 0.32], [0.0, 9.204, 2.277], [-3.188, 9.204, 2.277], [1.594, 6.443, 2.277], [-1.594, 6.443, 2.277], [3.188, 3.682, 2.277], [0.0, 3.682, 2.277], [1.594, 8.284, 2.917], [-1.594, 8.284, 2.917], [3.188, 5.522, 2.917], [0.0, 5.522, 2.917], [0.0, 0.0, 2.917], [1.594, 2.761, 2.917], [1.598, 8.276, 4.865], [-1.586, 8.281, 4.864], [3.2, 5.518, 4.861], [0.01, 5.515, 4.863], [0.008, -0.001, 4.863], [1.605, 2.76, 4.872], [0.007, 9.206, 5.512], [-3.18, 9.2, 5.51], [1.609, 6.431, 5.512], [-1.586, 6.434, 5.495], [3.203, 3.683, 5.521], [0.006, 3.677, 5.519], [-1.582, 6.425, 7.432], [-3.169, 9.194, 7.457], [1.624, 6.417, 7.458], [0.013, 3.678, 7.468], [3.222, 3.691, 7.473], [0.004, 9.206, 7.462], [1.622, 2.763, 8.069], [1.598, 8.26, 8.065], [-1.579, 8.254, 8.074], [0.018, 5.526, 8.092], [0.02, 0.004, 8.137], [-1.565, 2.755, 8.17], [1.617, 2.744, 9.993], [1.547, 8.242, 9.988], [-1.593, 8.168, 10.015], [-0.034, 5.552, 10.03], [0.109, 0.04, 10.102], [-1.493, 2.786, 10.154], [1.702, 0.946, 10.7], [-0.002, 9.182, 10.704], [-1.652, 6.354, 10.708], [0.097, 3.731, 10.739], [1.628, 6.425, 10.837], [3.178, 3.652, 10.883], [-1.451, 9.931, 12.284], [1.456, 4.65, 12.373], [-2.412, 5.493, 12.781], [-2.673, 8.141, 14.098], [-0.239, 7.169, 14.054], [-1.09, 3.13, 14.333], [0.193, 9.568, 14.69], [1.23, 2.108, 14.745], [3.574, 3.411, 14.899], [0.966, 4.974, 15.892], [-1.977, 6.752, 16.094], [-1.836, 4.332, 16.476], [0.398, 7.792, 16.631], [2.304, 2.505, 17.06], [0.036, 10.239, 17.197], [-1.948, 8.474, 17.879], [-0.522, 2.039, 17.97], [-0.709, 5.104, 18.605], [1.533, 4.025, 18.896], [1.712, 6.496, 18.63], [-3.912, 8.032, 19.5], [0.493, 8.326, 19.721], [-1.738, 6.756, 20.039], [2.822, 1.756, 20.579], [-0.001, 3.645, 20.953], [-0.032, 1.182, 21.358], [2.454, 4.783, 21.118], [-0.449, 7.662, 22.042]]}}], "notes_on_the_results": {"notes": ["at electron barriers under 0.29 eV the Fermi level is inside r²SCAN's own conduction band, whose electrons may hold the barrier up", "the search could add or remove atoms at the chemical potentials given, as if from a reservoir, and the interface energy includes what that gained; had the two crystals been their only source, with pure elements left over, the same cells would give 1.38 J/m², or less if those elements reacted in turn"]}, "run_times": ["structure search with the learned potential PET-MAD (147 atoms): 646 s on 16 vCPUs (AMD EPYC).", "r²SCAN relaxation in our DFT code (147 atoms): 355 s on 16 vCPUs (AMD EPYC).", "r²SCAN single point in our DFT code (147 atoms): 1,114 s on 16 vCPUs (AMD EPYC)."]}